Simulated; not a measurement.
{"formula": "Nb3Au", "space_group": "Pm-3n", "property": "relaxed structure and ground state", "method": {"name": "SCAN", "program": "VASP 6.6.1", "in_general": "The crystal is relaxed with density functional theory in VASP, a plane-wave PAW code, using SCAN, a meta-GGA functional, with spin. DFT starts from a learned potential's guess (PET-MAD or PET-OMat) where that lies near the starting structure, and from the starting structure too where the guess goes far. A few collinear magnetic orders are tried wherever a moment survives, and the relaxation keeps the starting symmetry unless such an order lowers it. All this is at 0 K, for perfectly ordered crystals, without zero-point energy, spin–orbit coupling, a Hubbard U or long-range dispersion forces. VASP gives the energies, forces and stresses, and our own optimiser moves the atoms and the cell, with the stress corrected for the finite cutoff."}, "caution": "Some of these results are doubtful; see the notes after them.", "structure": {"cell": {"a": 5.193}, "sites": [["Nb", "6c", 0.25, 0, 0.5], ["Au", "2a", 0, 0, 0]], "relaxed_in": "SCAN", "starting_structure": "a measured one from the Crystallography Open Database", "before_relaxation": {"space_group": "Pm-3n", "cell": {"a": 5.208}, "sites": [["Nb", "6c", 0.25, 0, 0.5], ["Au", "2a", 0, 0, 0]]}}, "values": {"volume_Å3_per_atom": 17.51, "density_g_per_cm3": 11.28, "formation_energy_eV_per_atom": -0.25, "band_gap_eV": 0.0, "magnetic_order": "ferromagnetic", "net_spin_moment_μB_per_formula_unit": 0.67, "largest_atomic_spin_moment_μB": 0.13}, "measured": ["Measured at an unlisted temperature: a = 5.208 Å (Flükiger et al., Physics Letters A, 1969; COD 1510254). The relaxed volume is 0.9% smaller."], "notes_on_the_results": {"notes": ["Relaxed Nb₃Au: space group Pm-3n, 8 atoms in the primitive cell, 17.51 Å³ per atom, 11.28 g/cm³", "Neighbours: Nb has 10 Nb (2 at 2.60 and 8 at 3.18 Å) and 4 Au at 2.90 Å. Au has 12 Nb at 2.90 Å [icosahedron].", "Formation energy: −0.250 eV per atom, from bcc Nb (space group Im-3m) and fcc Au (space group Fm-3m).", "Magnetism: undecided, since the lowest states are too close to rank with confidence. One has no moments, and the results here are for another, which is ferromagnetic, with a net moment of 0.67 μB per formula unit (μ₀M = 0.112 T). The moments within atomic spheres, whose radii are about 0.4 of each atom's shortest bond and so grow with it, are Nb 0.13, Au 0.03 μB. DFT often gives a metal weak moments that the real one lacks, so these may not be real.", "This is the lowest state found from seven collinear starts. On the structure relaxed from parallel spins, rougher runs with fewer k-points give the states these energies in meV per Nb: parallel, −1.6; no moments, 0. With the full k-points, and relaxed only where that promised a gain, the best other state lies 1.5 meV per Nb higher.", "Band gap (SCAN): none, so it is a metal. The density of states at the Fermi level, averaged over about 0.1 eV, is 1.35 per eV per atom. Its spin polarisation is 13%, in favour of the majority spin."]}, "run_times": {"this_calculation": ["VASP, SCAN single point, 7 runs (8 atoms): from 2.0 min (256 k-points, light settings) to 25 min (500 k-points, spin-polarised) on 4 vCPUs (AMD EPYC), summing to 79 min.", "VASP, SCAN single point, 3 runs (16 atoms, 128 k-points, spin-polarised, light settings): 11 to 53 min each on 16 vCPUs, summing to 89 min.", "The learned potential PET-OMat, finite-difference Hessian to precondition DFT's relaxation (8 atoms): 13 s on 4 vCPUs (AMD EPYC).", "VASP, SCAN relaxation (8 atoms, 128 k-points, 3 steps): 5.5 min on 4 vCPUs (AMD EPYC).", "VASP, SCAN single point with band energies (8 atoms, 500 k-points, bands at 48 k-points, spin-polarised): 7.4 min on 16 vCPUs (AMD EPYC).", "Together these used 31 vCPU-hours."]}}